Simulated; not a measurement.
{"series": "The hop of an interstitial Cr in crystals with a gap, at the charge +1", "what_changes": "the host", "about": "These values are gathered from the members' own records, and the series may have further members that aren't given here. A pair of members is compared in the methods that have both. The methods disagree on it if two put it in opposite orders, each by more than any stated margin, and it's otherwise too close to tell if one is within that margin. Signs are counted likewise. A percentage is null where the mean size is within the margin. Agreement between methods doesn't show that they're right.", "quantities": [{"quantity": "the migration volume, in Å³", "methods_and_checks": ["Plane-wave PAW DFT, from supercells' stresses, with each method on its own lattice. This kind missed its check against measurements. The main methods missed five measured migration volumes, all small, by 93% of their mean size on average. Only one was in a host with a gap, germanium, where r²SCAN has the right sign but over twice the size. No saddle's anisotropy was checked. A migration volume can depend on the supercell's size, mostly in oxides and Ge. In r²SCAN a larger supercell changed 13 of 77 migration volumes by over 10% and 0.5 Å³, with a median of 19% among those. Ten of them were among the 32 in oxides, and two among the five in Ge."], "members": [{"member": "3C-SiC", "r²SCAN": 4.0, "HSE06": 3.7, "PBEsol": 4.0}, {"member": "4H-SiC", "note": "By the search, a change of spin on the way could lower the barrier.", "r²SCAN": 8.5, "HSE06": 8.4, "PBEsol": 8.1}, {"member": "In0.5Ga0.5As ordered in (001) planes", "HSE06": 4.8, "PBEsol": 5.3}, {"member": "SiGe ordered as zinc blende", "HSE06": 5.0, "PBEsol": 5.9}, {"member": "fluorite-type CaF2", "r²SCAN": 12.9, "HSE06": 14.8, "PBEsol": 12.9}, {"member": "germanium"}, {"member": "orthorhombic Si2N2O"}, {"member": "rock-salt MgO"}, {"member": "silicon", "r²SCAN": 6.2, "PBEsol": 7.0}, {"member": "zinc-blende AlAs", "r²SCAN": 5.9, "HSE06": 5.4, "PBEsol": 6.4}, {"member": "zinc-blende BAs", "r²SCAN": 5.0, "HSE06": 4.5}, {"member": "zinc-blende GaAs", "PBEsol": 5.9}, {"member": "zinc-blende GaP", "PBEsol": 6.0}, {"member": "zinc-blende GaSb", "PBEsol": 6.7}, {"member": "zinc-blende InP", "r²SCAN": -0.5, "HSE06": -0.7, "PBEsol": -0.5}, {"member": "zinc-blende ZnS", "r²SCAN": 4.3, "HSE06": 4.0, "PBEsol": 4.7}, {"member": "zinc-blende ZnSe", "r²SCAN": 4.9, "HSE06": 4.5, "PBEsol": 5.3}, {"member": "zinc-blende ZnTe", "r²SCAN": 7.5, "HSE06": 7.9, "PBEsol": 7.0}, {"member": "β-Si3N4", "r²SCAN": 0.1, "HSE06": 0.1, "PBEsol": 0.1}]}]}